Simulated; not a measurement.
{"formula": "Ga2O3", "space_group": "Pbcn", "property": "point defect", "of": {"defect": "Zn on Ga's site"}, "method": {"name": "HSE06 supercell at one k-point, with the atoms held where r²SCAN left them after a search in PBEsol, and corrected for its size", "program": "VASP 6.6.1, with our DFT code for the band gap and the permittivities, and pydefect 0.10.1 for the correction", "known_error": "Only two deep acceptors' levels were checked, which were 0.06 and 0.13 eV deeper than measured; it binds localised holes less deeply than our study in r²SCAN, by up to 2 eV in the widest gaps."}, "notes": ["Charges from +3 to −1 were calculated, in a supercell of 80 atoms whose images lie 10.0 Å apart. There, at one mean-value k-point, away from Γ, VASP relaxed 16 defect structures with PBEsol, and then, with r²SCAN, the best at each charge that the defect held. A relaxation stops, often at its first step in the second functional, once it is predicted to gain under 4 meV more in the first or 8 meV in the second, and that gain is counted. One that runs out of steps may have up to 50 meV left. The size correction (after Kumagai and Oba) uses a static permittivity of 13.2 to 19.3 by axis.", "This Zn has no valence electron left to give once the defect's charge is −1, so at +1 the further holes are on the host's atoms. Only the nearest neighbours are listed, so longer bonds may be left out.", "The remaining notes are on the crystal's structure and ground state.", "The gap in r²SCAN is typically 20 to 30% too narrow, by our tests."], "caution": "Some of these results are doubtful; see the notes after them.", "structure": {"cell": {"a": 7.351, "b": 4.996, "c": 5.11}, "sites": [["Ga", "8d", 0.1138, 0.2473, 0.0286], ["O", "4c", 0, 0.9525, 0.25], ["O", "8d", 0.1538, 0.3925, 0.3971]], "relaxed_in": "r²SCAN", "starting_structure": "a calculated one from the Materials Cloud three-dimensional crystals database, as copied in the data set Massive Atomic Diversity"}, "values": {"host_band_gap_eV": 4.3, "stable_charges": null, "transition_levels": [{"charges": "+2/+1", "above_valence_band_eV": null, "below_conduction_band_eV": null}, {"charges": "+1/-1", "above_valence_band_eV": null, "below_conduction_band_eV": null}]}, "ground_state": {"method": "r²SCAN", "program": "our DFT code", "energy_above_hull_meV_per_atom": 77, "magnetic_order": "none"}, "notes_on_the_results": {"notes": ["VASP then ran HSE06 on five of the defect's structures and on the perfect cell, with the atoms held. Those are the states that were stable in r²SCAN or might become so, and the hybrid hasn't tested any other charge. The valence-band top is the perfect cell's highest level, moved by r²SCAN's step from its k-point to the true top, and the gap of 4.3 eV is HSE06's by our DFT code.", "The study in r²SCAN has these doubts. The closed shell at a charge of +1 came out unstable beside a stable open one, from whose structure it wasn't started. So a lower form or spin of it may have been missed, and its energy and levels aren't settled. By this method a hole also traps itself in the perfect crystal, by 0.76 eV, so no more than the rest of its depth binds it to the defect. The hybrid ran only on its structures, so a level beside a charge of +1 isn't settled here either.", "As the Fermi level rises through the gap, the defect's charge seems to go from +2 to +1, then −1. (+2/+1) isn't settled, and came out 0.36 eV above the valence-band top and 3.94 eV below the conduction-band bottom. (+1/−1) isn't settled, and came out 0.98 eV above the valence-band top and 3.32 eV below the conduction-band bottom. It takes more than one electron at once (negative U), and there the charge 0 lies 0.11 eV higher.", "Counting from the valence-band top, the study from r²SCAN's energies, in the same gap, has (+2/0) unsettled at 0.64 eV; (0/−1) at 1.48 eV. That study's energy at a charge of 0 isn't plain r²SCAN's, whose self-interaction tends to spread a carrier. The trapped hole's energy is taken from its orbital, as calculated in the same structure without that carrier. Not all of that study's levels are settled.", "At a charge of −1, it has 6 O at 2.01 to 2.28 Å, where Ga had 6 O at 1.93 to 2.13 Å. At a charge of +1, it has 6 O at 1.94 to 2.15 Å, where Ga had 6 O at 1.93 to 2.13 Å, and lies 0.3 Å off the site, and two O have formed a bond of 1.54 Å. At a charge of +2, with one unpaired electron and 65% of the atoms' spin on three O and one Zn, it has 6 O at 1.93 to 2.16 Å, where Ga had 6 O at 1.93 to 2.13 Å, and lies 0.3 Å off the site, and one O atom has moved 0.7 Å off its site, and two O have formed a bond of 1.53 Å.", "At a charge of +1, HSE06 leaves a force of 1.0 eV/Å, net of any in the perfect cell, on an atom, so that state might gain up to some tenths of an eV by relaxing. With self-interaction taken out, the study in r²SCAN traps a hole 1.48 eV from the valence-band top, at a charge of 0. Methods can differ by half an eV or more on such a carrier, even on one structure.", "HSE06 often makes so wide a gap too narrow, by a few tenths of an eV or, in the widest, by over 2 eV, so levels may lie further from one edge or both than is given, and one just inside the true gap may be missed.", "The remaining notes are on the crystal's structure and ground state.", "The crystal lies 77 meV per atom above another structure of this formula, a measured one (COD 2004987) in space group C2/m."]}, "run_times": {"this_property": ["Our DFT code, r²SCAN single point (20 atoms, 75 k-points): 8 s on 4 vCPUs (AMD EPYC).", "Our DFT code, HSE06 single point with band energies (20 atoms, 36 k-points, bands at 4 k-points): 67 s on 16 vCPUs (AMD EPYC).", "Our DFT code, r²SCAN single point with band energies (20 atoms, 96 k-points, bands at 4 k-points): 11 s on 4 vCPUs (AMD EPYC).", "Our DFT code, r²SCAN DFPT Γ-point phonons, permittivity and Born charges with their ground state (20 atoms, 75 k-points, further k-points of its own for the field's response): 37 s on 16 vCPUs (AMD EPYC).", "pydefect, finite-size charge corrections, 28 runs: 2 to 3 s each on 4 vCPUs (AMD EPYC), summing to 68 s.", "Its runs, timed or not, include those on the perfect crystal, and the semilocal search for the defect's structures."]}}